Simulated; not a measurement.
{"formula": "Ag4Au2Ga", "space_group": "P-1", "property": "orbital make-up of the electronic states", "method": {"name": "r²SCAN, with Löwdin's projections of the states", "program": "our DFT code", "known_error": "In our tests on 61 crystals, our DFT code and VASP agreed within 0.05 eV on a centre and 1 point on a share nine times in ten, but another choice of orbitals often changes a share by 10 to 60% of itself, and typically moves a centre by 0.1 eV, or by 0.3 for an early metal's d and 0.7 for a metal's p."}, "notes": ["Our DFT code projects the states on free atoms' orbitals, made orthogonal by Löwdin's method, and our own script averages over energy, so counts and shares are approximate.", "A shell's centre is the mean energy of the middle 80% of its filled states, over all its element's atoms, and its marks are the means around their 10% and 90% points. Its count includes its share of the bonds, so a formally empty shell has one too.", "Energies are from the Fermi level, and states are counted down to −12 eV, or −17 for Ga 4s and Ga 4p. A shell may have gaps between its marks, so its centre is a mean and needn't be a level. Weight in a distant band can pull a mark far out, and the centre too.", "Densities of states are of both spins, and are converged to about 5%, except beside narrow peaks and in dips. Those at the Fermi level are averaged over about 0.1 eV, so beside a steep edge they take in its tail.", "These states are calculated without spin–orbit coupling, which would split Au 5d."], "caution": "Some of these results are doubtful; see the notes after them.", "structure": {"cell": {"a": 5.035, "b": 6.463, "c": 7.668, "alpha": 91, "beta": 89.39, "gamma": 105.28}, "sites": [["Ag", "2i", 0.2852, 0.35, 0.7859], ["Ag", "2i", 0.2858, 0.8614, 0.2908], ["Ag", "2i", 0.4296, 0.2817, 0.4315], ["Ag", "2i", 0.4278, 0.7839, 0.9284], ["Au", "1a", 0, 0, 0], ["Au", "1g", 0, 0.5, 0.5], ["Au", "2i", 0.1435, 0.4291, 0.1456], ["Ga", "2i", 0.1287, 0.9122, 0.6529]], "relaxed_in": "r²SCAN", "starting_structure": "a calculated one from the Alexandria database"}, "values": {"filled_shells": {"Ag 4d": {"electrons_per_atom": 9.8, "centre_eV": -4.86, "lower_mark_eV": -6.3, "upper_mark_eV": -3.3}, "Au 5d": {"electrons_per_atom": 9.7, "centre_eV": -4.54, "lower_mark_eV": -6.3, "upper_mark_eV": -2.9}, "Ga 4s": {"electrons_per_atom": 1.5, "centre_eV": -6.34, "lower_mark_eV": -9.1, "upper_mark_eV": -1.2}, "Ga 4p": {"electrons_per_atom": 2.5, "centre_eV": -3.64, "lower_mark_eV": -7.0, "upper_mark_eV": -0.5}}, "states_at_the_fermi_level_per_eV_per_atom": 0.29, "mean_states_per_eV_per_atom_in_ranges_from_the_fermi_level": {"−1.5 to 0 eV": 0.28, "−0.3 to 0 eV": 0.29, "0 to 0.3 eV": 0.27, "0 to 1.5 eV": 0.26}, "shares_at_the_fermi_level_percent": {"Ga 4p": 26, "Ag 4d": 10, "Au 5d": 8, "Ga 4s": 6, "the rest": 49}, "states_at_the_fermi_level_per_eV_per_atom_of_its_element": {"Ag 4d": 0.052, "Au 5d": 0.085, "Ga 4s": 0.12, "Ga 4p": 0.53}}, "ground_state": {"method": "r²SCAN", "program": "our DFT code", "energy_above_hull_meV_per_atom": 50, "magnetic_order": "none"}, "notes_on_the_results": {"notes": ["Within 1.5 eV of the Fermi level the density of states, per eV and atom and averaged over about 0.1 eV, is highest (0.30) at −0.05 eV. Within 1.5 eV of the Fermi level it is lowest (0.22) at +0.40 eV.", "The rest of the states lies in shells that aren't named, such as most elements' outer s, or in no orbital, as between the atoms. At the Fermi level it is so large that the named shells are a poor description. Most metals' empty p shells aren't projected on, so their neighbours' counts and shares take in part of that weight."]}, "run_times": {"this_property": ["Our DFT code, r²SCAN single point with density of states (14 atoms, 240 k-points, 1,386-point k-mesh for the density of states): 3.5 min on 16 vCPUs (Intel Xeon)."]}}